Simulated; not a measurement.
{"step": "CH3OH* → CH3* + OH*", "covered_by": "(EtCp)*, 3 in the cell, or 1.9 a nm²", "abbreviations": {"EtCp": "ethylcyclopentadienyl, C7H9"}, "face": "Rh(111)", "about": "Part of a network of reactions for the thermal atomic layer deposition of Rh on itself. The slab was cut from the crystal at rev-vdW-DF2's lattice (a = 3.811 Å), and is 6.6 Å thick, with its lowest 50% of atoms held. In rev-vdW-DF2's tests of this slab with Cl, CO and an adatom, a finer k-mesh than the energies' moved an energy of adsorption by up to 0.01 eV (0.6%), a wider cell (where the site was the same) by 0.04 eV (2.1%), and more held layers by 0.06 eV (3.0%), where the percentages are of those energies' mean size. The clean slab has no moment in rev-vdW-DF2, but r²SCAN+rVV10 has a magnetic state that is 3 meV an atom lower, which isn't used.", "method": "Plane-wave PAW DFT in our DFT code. rev-vdW-DF2 made the structures and vibrations, from starts that learned potentials proposed, and r²SCAN+rVV10, optB88-vdW and RPBE are single points on those structures. optB88-vdW is close kin to rev-vdW-DF2, so their agreement shows little. RPBE has no dispersion, so it binds large fragments too weakly, to the slab and to each other. A star marks what is adsorbed. Energies are electronic, with no zero-point energy unless they say so. PET-MAD ran with D3 dispersion. The slab is Rh100, with its lowest 50 atoms held, in a cell of 1.57 nm² by 25 Å, with a dipole correction. Its k-mesh is 2×2 shifted for structures and 3×3 for energies, which are extrapolated from a Gaussian smearing of 0.2 eV. Each energy had a search for lower electronic states. rev-vdW-DF2's also tested for a magnet, and the other methods have spin only where it found one. In a bond or a structure the slab's atoms are marked (s) and the layer's (l), and z is from the slab's highest atom under the layer alone. Atoms count as bonded within 1.22 times the sum of their covalent radii plus 0.1 Å, and hollows of different stacking aren't told apart. Wavenumbers are with the slab held still, so by the reduced mass the stretch of a bond to one of its atoms is too low, by up to about half where that atom is much the lighter. The layer is held still too, so the stretch of a heavy atom's bond to one of its light atoms can be several times too low. The layer's copies are spectators, and whatever the equation names is added to them. Every structure has that same count, which stay whole on the slab but are arranged anew, and its energy is taken against the layer alone, as its own search arranged it, which needn't be the lowest way. What is added can squeeze the spectators into the rest of a small cell, which can cost more than on a wide face at this coverage. Only a metal atom that is added, bare or in a complex, may bond to spectators, and not if one of its ligands is their like. Any other bond to one counts as another species, and so as another step. Whether such a layer would form, or last at a process's temperature, isn't tested here. Each reactant and product is at its lowest found, in a cell of its own with the whole layer.", "the_layer_alone_in_rev-vdW-DF2": {"copies_by_their_bonds": {"C to 1 Rh (×5)": 3}}, "search": "The learned potential PET-MAD began 36 scans and 80 guesses with the bonds half made, tried tops in 144 further arrangements of the spectators, and refined the lowest. DFT tried 1 of its lowest paths, and a lower one may exist. Moves between sites, of the spectators too, are taken to be faster than the step.", "known_errors": ["Against 15 barriers of small molecules on Ru, Rh, Ir and NiAl, derived from measurements (three are those of functionals that match molecular beams, one of them RPBE), the mean absolute error was 0.41 eV (46% of the mean size) in rev-vdW-DF2, 0.50 (55%) in r²SCAN+rVV10, 0.35 (39%) in optB88-vdW and 0.16 (18%) in RPBE. On average rev-vdW-DF2 put the 7 from the gas 0.56 eV (77%) too low, the 5 splittings on the surface 0.29 eV (31%) too low and the 3 recombinations 0.28 eV (22%) too high. In rev-vdW-DF2, 29 differences between them of over 0.2 eV (0.87 on average) were 58% off, and 86% had the right sign. So rev-vdW-DF2 missed our pass mark (0.2 eV and 25%, with differences under 50% off and 85% right in sign). RPBE met it. Trends between faces are barely tested. No measured case had a halogen, a precursor or a large ligand, or was on Mo or a silicide.", "That check is of clean faces. Among spectators only two values were checked, water's binding among O on Ru and CO's barrier to burning among O on Rh (with 0.44 of a layer, against the measured 0.5), and the mean absolute error was 0.18 eV (20% of the mean size) in rev-vdW-DF2, 0.33 (37%) in r²SCAN+rVV10, 0.18 (21%) in optB88-vdW and 0.27 (30%) in RPBE. These are too few for a pass.", "A lower arrangement may exist. A fragment that is no step's reactant has seldom had such a start.", "Of 161 random states and tops on covered faces, a search twice as long from another seed found one lower by over 0.1 eV for 29 (18%), by 1.12 eV at most, and only a higher one for 25. It found one for 1 of the 2 that had none.", "In 14 random cases with no spin in the narrower cells, VASP's r²SCAN+rVV10 gave the saddles' heights over their two ends within 0.008 eV of this program's on average (1.0% of their mean size), and 0.04 eV at worst."], "outcome": "The top is a saddle that was converged on DFT's forces, with a negative curvature along its mode. DFT relaxations from its two sides gave the structures before and after it. Those could stop at 0.05 eV/Å, so either may be a shelf and no true minimum.", "top_above_the_reactants_eV": {"covered": {"rev-vdW-DF2": 2.08, "r²SCAN+rVV10": 2.13, "optB88-vdW": 2.09, "RPBE": 2.32, "range": "0.24 eV, 11% of their mean size (0.05 eV without RPBE)"}, "clean": {"rev-vdW-DF2": 1.83, "r²SCAN+rVV10": 1.92, "optB88-vdW": 1.83, "RPBE": 1.99}}, "top_above_the_free_molecule_eV": {"covered": {"rev-vdW-DF2": 1.48, "r²SCAN+rVV10": 1.45, "optB88-vdW": 1.4, "RPBE": 2.34, "range": "0.94 eV, 56% of their mean size (0.08 eV without RPBE)", "signs": "agree"}, "clean": {"rev-vdW-DF2": 1.17, "r²SCAN+rVV10": 1.1, "optB88-vdW": 1.13, "RPBE": 1.96}}, "top_above_the_products_eV": {"covered": {"rev-vdW-DF2": 2.21, "r²SCAN+rVV10": 2.46, "optB88-vdW": 2.22, "RPBE": 2.01, "range": "0.45 eV, 20% of their mean size (0.25 eV without RPBE)"}, "clean": {"rev-vdW-DF2": 2.03, "r²SCAN+rVV10": 2.35, "optB88-vdW": 1.91, "RPBE": 1.76}}, "reaction_energy_eV": {"covered": {"rev-vdW-DF2": -0.13, "r²SCAN+rVV10": -0.33, "optB88-vdW": -0.13, "RPBE": 0.3, "range": "0.63 eV, 283% of their mean size (0.20 eV without RPBE)", "signs": "differ, but only by RPBE's"}, "clean": {"rev-vdW-DF2": -0.21, "r²SCAN+rVV10": -0.43, "optB88-vdW": -0.08, "RPBE": 0.23}}, "rise_of_the_top_from_the_clean_face_eV": {"rev-vdW-DF2": 0.31, "r²SCAN+rVV10": 0.35, "optB88-vdW": 0.28, "RPBE": 0.37, "range": "0.09 eV, 27% of their mean size (0.07 eV without RPBE)", "signs": "agree"}, "rates": {"about": "By transition-state theory, at kT/h over the highest in free energy of the top and the two sides, with no tunnelling, diffusion or count of equivalent paths. Where two fragments meet, a constant is per site, and is to be multiplied by both coverages. The adsorbate's atoms vibrate harmonically on a rigid slab, with imaginary modes and those under 50 cm⁻¹ raised to that, which understates the entropy of what is loosely bound. They leave out the layer's own vibrations and the entropy of its arrangements.", "°C": [200, 300, 400], "forward": {"rev-vdW-DF2_zero_point_change_to_the_top_eV": -0.1, "rev-vdW-DF2_prefactor_over_the_top_at_300_°C_per_s": "9.9e+11", "log10_rate_constant_per_s": {"rev-vdW-DF2": [-9.1, -5.4, -2.7], "r²SCAN+rVV10": [-9.6, -5.8, -3.1], "optB88-vdW": [-9.2, -5.5, -2.8], "RPBE": [-11.6, -7.5, -4.5], "range": [2.5, 2.1, 1.8], "range_without_RPBE": [0.5, 0.4, 0.4]}}, "backward": {"rev-vdW-DF2_zero_point_change_to_the_top_eV": -0.02, "rev-vdW-DF2_prefactor_over_the_top_at_300_°C_per_s": "1.2e+13", "log10_rate_constant_per_s": {"rev-vdW-DF2": [-10.3, -6.2, -3.3], "r²SCAN+rVV10": [-12.9, -8.4, -5.1], "optB88-vdW": [-10.4, -6.2, -3.3], "RPBE": [-8.2, -4.4, -1.8], "range": [4.7, 4.0, 3.3], "range_without_RPBE": [2.6, 2.2, 1.8]}}, "from_the_gas": {"about": "Of an ideal gas that is trapped at every collision, and then either leaves or takes this step, on 15 sites a nm². It assumes a free way to where the path begins, which may be a ready hole in the layer, so the real chance may be orders of magnitude lower.", "collisions_per_site_and_s_at_10_Pa": [14000.0, 13000.0, 12000.0], "log10_chance_per_collision_if_the_way_in_is_free": {"rev-vdW-DF2": [-18.6, -15.8, -13.8], "r²SCAN+rVV10": [-18.3, -15.6, -13.6], "optB88-vdW": [-17.8, -15.2, -13.3], "RPBE": [-27.7, -23.4, -20.3], "range": [9.9, 8.2, 7.0], "range_without_RPBE": [0.8, 0.6, 0.5]}}}, "in_rev-vdW-DF2": {"apart": {"CH3OH*": "no bond to the slab", "CH3*": "C to 1 Rh", "OH*": "O to 2 Rh"}, "along_the_path": {"before": {"eV_against_the_top_on_the_structures_mesh": -2.0, "parting_C1–O5_Å": 1.43, "bonded": "no bond to the slab"}, "top": {"eV_against_the_top_on_the_structures_mesh": 0.0, "parting_C1–O5_Å": 1.95, "bonded": "O to 1 Rh"}, "after": {"eV_against_the_top_on_the_structures_mesh": -1.71, "parting_C1–O5_Å": 2.91, "bonded": "C to 2 Rh; O to 2 Rh"}}, "at_the_top": {"bonds_to_the_slab_Å": {"O5–Rh(s)": [2.15]}, "own_bonds_Å": {"C1–H2": 1.09, "C1–H3": 1.09, "C1–H4": 1.1, "O5–H6": 0.99}, "bader_charge_e": -0.24, "bader_charges_e": {"C1": 0.01, "H2": 0.05, "H3": 0.03, "H4": 0.06, "O5": -0.9, "H6": 0.51}, "work_function_eV": {"the_layer_alone": 3.77, "with_it": 3.7}, "wavenumbers_cm-1": "598i 84 123 149 178 196 322 625 662 787 864 1081 1356 1360 2819 3064 3148 3342", "to_the_nearest_spectators_Å": ["H2–H(l) 2.16", "H3–H(l) 2.25", "O5–H(l) 2.58"], "structure_Å": "C1 0.00 0.00 2.42; H2 -0.70 0.49 3.09; H3 0.97 -0.24 2.86; H4 -0.43 -0.84 1.85; O5 0.58 1.74 1.74; H6 1.55 1.55 1.75; Rh(s) -0.02 0.70 -0.05; H(l) -1.96 2.02 2.24; H(l) 3.08 -0.85 2.37; H(l) 2.07 3.64 2.64"}}, "notes": ["CH3OH* is bound differently on the clean face (O to 1 Rh), so the two faces' values are of unlike states.", "Some of the clean face's values are from a cell of another width."], "run_times": ["a search for a fragment's layers with the learned potential PET-MAD (196 atoms): 5,414 s on 16 vCPUs (AMD EPYC).", "anneals by molecular dynamics, and relaxations with a learned potential, and not DFT (148 atoms): 151 s on one shared H100.", "relaxations with a learned potential, and not DFT (148 atoms): 2 s on one shared H100.", "rev-vdW-DF2 relaxation of a slab in our DFT code, 4 runs (148 atoms): 280 to 813 s each on 16 vCPUs (AMD EPYC).", "rev-vdW-DF2 single point on a slab in our DFT code, with a search for lower electronic states, 4 runs (148 to 154 atoms): 108 to 1,848 s each on 16 vCPUs (AMD EPYC, Intel Xeon).", "a search for a fragment's poses with the learned potential PET-MAD (106 atoms): 303 s on 16 vCPUs (AMD EPYC).", "a search for a step's saddles with the learned potential PET-MAD, 2 runs (106 to 154 atoms): 2,370 to 5,473 s each on 16 vCPUs (AMD EPYC).", "a search for a fragment's poses among spectators with the learned potential PET-MAD (154 atoms): 585 s on 16 vCPUs (AMD EPYC).", "rev-vdW-DF2 search for a saddle and its ends in our DFT code, with the learned potential PET-MAD choosing the steps (154 atoms): 2,304 s on 16 vCPUs (Intel Xeon).", "r²SCAN+rVV10 single point on a slab in our DFT code, with a search for lower electronic states, 2 runs (148 to 154 atoms): 417 to 562 s each on 16 vCPUs (AMD EPYC).", "optB88-vdW single point on a slab in our DFT code, with a search for lower electronic states, 2 runs (148 to 154 atoms): 179 to 185 s each on 16 vCPUs (AMD EPYC, Intel Xeon).", "RPBE single point on a slab in our DFT code, with a search for lower electronic states, 2 runs (148 to 154 atoms): 117 to 149 s each on 16 vCPUs (AMD EPYC, Intel Xeon).", "rev-vdW-DF2 force constants of an adsorbate by finite differences in our DFT code (154 atoms): 4,070 s on 16 vCPUs (Intel Xeon)."]}